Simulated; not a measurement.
{"formula": "ScTiRu2", "space_group": "Fm-3m", "property": "surface energy and work function", "of": {"face": "(1 0 0)", "terminations": ["2 Ru, with ScTi at 1.56 Å beneath it as cut", "ScTi, with 2 Ru at 1.56 Å beneath it as cut"]}, "method": {"name": "r²SCAN on a slab", "program": "dft", "known_error": "In our r²SCAN tests, work functions were 0.2 eV too low on average and up to 0.7 (37 faces of 16 crystals), and five elements' mean surface energies within 21% of measurement; compounds' are untested."}, "notes": ["The surface stress is rough: in our test on one face of a metal, it went from 0.8 to 1.9 N/m with the mesh and the thickness.", "The cut breaks 20.5 Sc–Ru (2.71 Å), 20.5 Ti–Ru (2.71 Å), 10.2 Ru–Ru (3.12 Å) and 10.2 Sc–Ti (3.12 Å) bonds per nm², for the two new faces together.", "The slab's two sides differ, so its energy and stress are their means, and any pair of numbers is in the order of the terminations.", "The slab is bare and stoichiometric. A learned potential (PET-OMat) chose its cut and starting positions, from which r²SCAN relaxed it, with its middle held. A reconstruction may have been missed, and no other thickness was tried."], "values": {"mean_surface_energy_J_per_m2": 2.76, "work_function_eV": [4.13, 3.38], "mean_tensile_surface_stress_averaged_over_directions_N_per_m": 1.4, "outer_atoms_move_out_from_slab_middle_A": [{"Ru": -0.2}, {"Sc": 0.06, "Ti": -0.22}]}, "structure": {"cell": {"a": 6.248}, "sites": [["Sc", "4a", 0, 0, 0], ["Ti", "4b", 0.5, 0.5, 0.5], ["Ru", "8c", 0.25, 0.25, 0.25]], "relaxed_in": "r²SCAN", "starting_structure": "a calculated one from the Materials Project", "slab": {"atoms": 20, "thickness_A": 15.6, "surface_cell": {"a": 4.42, "b": 4.42, "gamma": 90.0}}}, "ground_state": {"method": "r²SCAN", "program": "dft", "energy_above_hull_meV_per_atom": 23, "magnetic_order": "none"}, "notes_on_the_results": {"notes": ["Another cut of this face gives 2.53 J/m².", "The remaining notes are on the crystal's structure and ground state.", "The crystal lies 23 meV per atom above another structure of this formula, one from OQMD in space group P4/mmm."]}, "run_times": {"this_property": ["The learned potential PET-OMat, first guess at the structure, which DFT may not use (4 atoms): 11 s on 4 vCPUs (Intel Xeon).", "The learned potential PET-OMat, screening and relaxations of candidate slabs, 3 runs (at most 112 atoms): from 20 s (1 face) to 49 s (8 faces) on 16 vCPUs, summing to 91 s.", "r²SCAN relaxation in a fixed cell (28 atoms, 54 k-points, cell with vacuum, 5 steps): 97 s on 4 vCPUs (Intel Xeon 6975P-C).", "r²SCAN relaxation in a fixed cell, 5 runs (cell with vacuum): from 12 s (16 atoms, 81 k-points, 4 steps) to 84 s (32 atoms, 45 k-points, 7 steps) on 16 vCPUs (Intel Xeon), summing to 4.5 min.", "r²SCAN single point, 7 runs: from 36 s (4 atoms, 3,510 k-points) to 6.6 min (32 atoms, 104 k-points, cell with vacuum) on 4 vCPUs, summing to 13 min.", "r²SCAN single point, 4 runs (cell with vacuum): from 26 s (16 atoms, 169 k-points) to 57 s (32 atoms, 104 k-points) on 16 vCPUs, summing to 2.9 min.", "Together these used 3.3 vCPU-hours.", "These runs were for 6 cuts of its faces together."]}}